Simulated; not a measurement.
{"case": "Te in place of Ge or Si at the interface of Si₀.₅Ge₀.₅ on Si(110)", "method": "The results below are calculated by density functional theory, and not measured. Each follows the name of its functional. The learned potential PET-MAD relaxed 187 starting structures. From its lowest and displacements of the best, r²SCAN in our DFT code (PAW, 500 eV, Gaussian smearing of 0.1 eV) relaxed 25 to 0.02 eV/Å on a shifted 3×3 k-mesh, and gave the listed sites' values on 7×7. The cell keeps the clean superlattice's size. HSE06, also in our DFT code, ran on the whole cell at r²SCAN's structures. Its value is its difference from r²SCAN on 2×2, added to r²SCAN's. Taking that on 2×2 with another shift instead moves the energies and shifts that are given by up to 0.02 eV. Band edges are the bulk crystal's in the same functional, placed in the cell by the potential at its atoms. For the lower density, only each region's lowest site, and any undistorted rival of a distorted one, were relaxed again by r²SCAN in a wider cell, with spin where they had it and values on 3×4. The meshes leave a change of under about 0.03 eV between the densities unresolved. A site has spin only where a moment is given. Nothing has spin–orbit coupling.", "check_against_measurements": "Eight partition energies, of B, P and As between Si or Ge and SiGe and of Be and Zn at junctions on GaAs and InP, were compared with values worked out from measured concentrations, after scaling to the measured alloy where that differed. r²SCAN had the preferred side right in all eight and missed them by 0.05 eV (root mean square), and HSE06 by 0.07 eV, against 0.12 eV for guessing no preference. Arsenic was tested only against Ge, and the values on Si are means over two ordered alloys, of which that with 25% Ge gave P no preference. No measurement tested the segregation energies to the interface itself, the shifts, the offsets, any interstitial, any other dopant or host, or any other sort of junction.", "numerical_checks": "In 13 cases at such junctions, r²SCAN single points in VASP came within 0.02 eV of our DFT code's for one segregation energy each and any shift, and a finer k-mesh moved those by up to 0.02 eV. A longer search found no lower site for that energy. In eight more, with Li, Na, Cu, Br, Tl, Pb, Sc and Cd, r²SCAN in VASP came within 0.03 eV.", "limits": "This is one ordered interface at 0 K, with one dopant atom in each cell. It has no steps, dislocations, vacancies, clusters or second phases, which can dominate a real sample, and nothing tests whether so much of the dopant would dissolve.", "interface": "Calculated figures here are r²SCAN's, unless another method is named. The cell is a coherent (110) superlattice of 27 Å of Si and 28 Å of Si₀.₅Ge₀.₅, in the diamond structure, at r²SCAN's lattice constant of Si (a = 5.444 Å). The Si₀.₅Ge₀.₅ is compressed by 1.9% in the plane. The Si₀.₅Ge₀.₅ is an ordered stand-in for the random alloy, in which every atom has two Ge and two Si neighbours. The atoms and the period were relaxed in r²SCAN from the ideal lattice's sites. No intermixed or stepped interface was tried, and there are no dislocations.", "definitions": "The segregation energy is that of the cell with Te on the lowest site found at the interface, less that with it on the lowest found in one side's interior, both in place of Ge or Si. It is negative where the dopant prefers the interface, which reaches from about 5.0 Å under the boundary to 3.9 Å over it. The boundary is the height at which Si, below, meets Si₀.₅Ge₀.₅. The energies in sites count from that lowest site at the interface. Every cell is neutral and has one dopant, so in an interior too the dopants form a sheet. Its carriers can pass to the other side, 1 to 2 nm away, so that reference isn't a bulk crystal's at a set Fermi level. The shift is the rise that the dopant gives to the bands of Si₀.₅Ge₀.₅ against those of Si, from the electrostatic potential at each side's deep atoms, followed along its slope to the boundary. Only one of the cell's two interfaces is doped. An offset is the edge of Si₀.₅Ge₀.₅ less that of Si. Te was also tried as an interstitial, with DFT only where the potential put that near the lowest. Sites that replace different atoms are compared at the chemical potentials that the crystals Si and SiGe set.", "warnings": ["The alloy is one ordered arrangement. In r²SCAN two such alloys on Si departed from a steady trend with Ge by about 0.1 eV in the conduction offset and 0.06 eV in donors' energies, so smaller values needn't have a random alloy's sign."], "dopant_density_in_1e14_per_cm2": 1.19, "segregation_energy_eV": {"from the interior of Si": {"r2SCAN": -0.02, "HSE06": -0.04}, "from the interior of Si₀.₅Ge₀.₅": {"r2SCAN": 0.0, "HSE06": 0.01}}, "band_offset_shift_eV": {"r2SCAN": null, "HSE06": null}, "lowest_site_at_the_interface": {"relaxed_in": "r2SCAN", "place": "the first atomic layer of Si₀.₅Ge₀.₅", "sort": "in place of Ge", "height_over_the_boundary_A": 1.0, "neighbours": "2 Si at 2.63 to 2.65 Å and 2 Ge at 2.70 to 2.73 Å", "replaces_atom": 117}, "partition_energy_eV": {"inside Si₀.₅Ge₀.₅ less inside Si": {"r2SCAN": -0.02, "HSE06": -0.05}}, "band_offsets_eV": {"r2SCAN": {"clean": {"valence": 0.4, "conduction": -0.02}}, "HSE06": {"clean": {"valence": 0.43, "conduction": -0.05}}}, "at_a_lower_density_in_r2SCAN": {"dopant_density_in_1e14_per_cm2": 0.6, "segregation_energy_eV": {"from the interior of Si": -0.05, "from the interior of Si₀.₅Ge₀.₅": 0.02}, "band_offset_shift_eV": null, "neighbours_at_the_interface": "2 Si at 2.62 to 2.67 Å and 2 Ge at 2.69 to 2.75 Å"}, "sites": [{"relaxed_in": "r2SCAN", "place": "the interior of Si", "sort": "in place of Si", "height_over_the_boundary_A": -14.4, "neighbours": "4 Si at 2.66 Å", "replaces_atom": 49, "counts_as_the_interface": false, "energy_eV": {"r2SCAN": 0.02, "HSE06": 0.04}}, {"relaxed_in": "r2SCAN", "place": "the fifth atomic layer of Si", "sort": "in place of Si", "height_over_the_boundary_A": -8.7, "neighbours": "4 Si at 2.66 Å", "replaces_atom": 73, "counts_as_the_interface": false, "energy_eV": {"r2SCAN": 0.03}}, {"relaxed_in": "r2SCAN", "place": "the third atomic layer of Si", "sort": "in place of Si", "height_over_the_boundary_A": -4.8, "neighbours": "4 Si at 2.66 Å", "replaces_atom": 89, "counts_as_the_interface": true, "energy_eV": {"r2SCAN": 0.05}, "band_offset_shift_eV": {"r2SCAN": null}}, {"relaxed_in": "r2SCAN", "place": "the second atomic layer of Si", "sort": "in place of Si", "height_over_the_boundary_A": -2.9, "neighbours": "4 Si at 2.65 to 2.66 Å", "replaces_atom": 99, "counts_as_the_interface": true, "energy_eV": {"r2SCAN": 0.05}, "band_offset_shift_eV": {"r2SCAN": null}}, {"relaxed_in": "r2SCAN", "place": "the first atomic layer of Si", "sort": "in place of Si", "height_over_the_boundary_A": -1.0, "neighbours": "3 Si at 2.64 to 2.65 Å and 1 Ge at 2.72 Å", "replaces_atom": 105, "counts_as_the_interface": true, "energy_eV": {"r2SCAN": 0.08}, "band_offset_shift_eV": {"r2SCAN": null}}, {"relaxed_in": "r2SCAN", "place": "the first atomic layer of Si₀.₅Ge₀.₅", "sort": "in place of Ge", "height_over_the_boundary_A": 1.0, "neighbours": "2 Si at 2.63 to 2.65 Å and 2 Ge at 2.70 to 2.73 Å", "replaces_atom": 117, "counts_as_the_interface": true, "energy_eV": {"r2SCAN": 0.0, "HSE06": 0.0}, "band_offset_shift_eV": {"r2SCAN": null, "HSE06": null}}, {"relaxed_in": "r2SCAN", "place": "the second atomic layer of Si₀.₅Ge₀.₅", "sort": "in place of Ge", "height_over_the_boundary_A": 3.0, "neighbours": "2 Si at 2.61 to 2.66 Å and 2 Ge at 2.69 to 2.74 Å", "replaces_atom": 125, "counts_as_the_interface": true, "energy_eV": {"r2SCAN": 0.02, "HSE06": 0.02}, "band_offset_shift_eV": {"r2SCAN": null, "HSE06": null}}, {"relaxed_in": "r2SCAN", "place": "the interior of Si₀.₅Ge₀.₅", "sort": "in place of Ge", "height_over_the_boundary_A": 12.8, "neighbours": "2 Si at 2.61 to 2.67 Å and 2 Ge at 2.68 to 2.74 Å", "replaces_atom": 163, "counts_as_the_interface": false, "energy_eV": {"r2SCAN": 0.0, "HSE06": -0.01}}, {"relaxed_in": "r2SCAN", "place": "the interior of Si₀.₅Ge₀.₅", "sort": "in place of Si", "height_over_the_boundary_A": 12.9, "neighbours": "2 Si at 2.61 to 2.64 Å and 2 Ge at 2.68 to 2.75 Å", "replaces_atom": 161, "counts_as_the_interface": false, "energy_eV": {"r2SCAN": 0.15}}], "change_in_an_electrons_potential_energy": {"about": "In r²SCAN, with the dopant on that lowest site: the median over the other atoms in slices of 4 Å, against the deep atoms of Si.", "height_over_the_boundary_A": [-25, -21, -17, -13, -10, -6, -2, 2, 6, 10, 14, 18, 22, 26], "eV": [0.02, 0.02, 0.02, 0.01, -0.02, -0.1, -0.28, -0.39, -0.22, -0.11, -0.06, -0.02, 0.0, 0.01]}, "why_null": ["For r²SCAN's shift, HSE06's shift, the lower density's shift and a shift in sites: the doped cell has a partly filled band or bent bands, so that the shift depends on where it's read."], "structures": {"about": "Cartesian positions in Å, both relaxed in r²SCAN. The doped one has the lowest site at the interface, and began from PET-MAD's relaxed structure. Atoms count from 1.", "cell": [[9.4299, 0.0, 0.0], [3.1433, 8.8906, 0.0], [0.0, 0.0, 54.6687]], "boundary_z": 26.69, "clean": ["Si -0.005 0.027 0.717", "Si 6.281 4.472 0.716", "Si 7.075 6.684 0.699", "Si 0.789 2.239 0.699", "Si 7.074 -0.026 0.715", "Si 3.931 4.419 0.716", "Si 3.139 2.206 0.699", "Si 9.425 6.651 0.699", "Si 3.927 7.781 2.624", "Si 7.071 3.336 2.623", "Si 6.283 7.784 2.625", "Si 9.427 3.339 2.625", "Si 6.286 1.110 2.623", "Si 3.143 5.555 2.623", "Si 3.930 1.107 2.626", "Si 10.217 5.553 2.626", "Si 3.141 2.226 4.546", "Si 9.428 6.671 4.546", "Si 7.071 6.665 4.545", "Si 0.784 2.220 4.545", "Si 7.072 0.003 4.551", "Si 3.928 4.448 4.551", "Si -0.001 -0.003 4.551", "Si 6.285 4.442 4.551", "Si 3.927 1.112 6.471", "Si 10.214 5.557 6.471", "Si 6.286 7.778 6.470", "Si 9.429 3.333 6.471", "Si 3.928 7.778 6.476", "Si 7.072 3.333 6.476", "Si 6.284 1.112 6.475", "Si 3.141 5.557 6.475", "Si -0.002 0.000 8.399", "Si 6.285 4.446 8.399", "Si 7.071 6.668 8.397", "Si 0.784 2.223 8.398", "Si 7.070 -0.001 8.399", "Si 3.927 4.445 8.399", "Si 3.141 2.222 8.397", "Si 9.428 6.667 8.398", "Si 3.927 7.779 10.324", "Si 7.070 3.335 10.324", "Si 6.284 7.779 10.323", "Si 9.428 3.334 10.323", "Si 6.285 1.111 10.324", "Si 3.142 5.556 10.324", "Si 3.927 1.111 10.323", "Si 10.214 5.556 10.323", "Si 3.141 2.222 12.249", "Si 9.427 6.668 12.248", "Si 7.070 6.668 12.249", "Si 0.783 2.223 12.249", "Si 7.070 0.000 12.249", "Si 3.926 4.445 12.250", "Si -0.002 0.000 12.249", "Si 6.284 4.445 12.250", "Si 3.927 1.112 14.175", "Si 10.213 5.557 14.175", "Si 6.284 7.780 14.175", "Si 9.428 3.334 14.175", "Si 3.927 7.779 14.174", "Si 7.070 3.334 14.174", "Si 6.285 1.111 14.174", "Si 3.141 5.557 14.175", "Si -0.002 0.000 16.099", "Si 6.284 4.445 16.099", "Si 7.070 6.668 16.100", "Si 0.784 2.223 16.100", "Si 7.071 0.000 16.099", "Si 3.927 4.446 16.100", "Si 3.141 2.223 16.100", "Si 9.428 6.668 16.100", "Si 3.928 7.780 18.024", "Si 7.071 3.335 18.024", "Si 6.285 7.779 18.025", "Si 9.429 3.334 18.026", "Si 6.284 1.112 18.024", "Si 3.141 5.557 18.025", "Si 3.927 1.112 18.025", "Si 10.214 5.557 18.026", "Si 3.142 2.222 19.952", "Si 9.428 6.667 19.952", "Si 7.070 6.670 19.952", "Si 0.784 2.225 19.953", "Si 7.071 -0.001 19.948", "Si 3.928 4.444 19.948", "Si -0.002 0.002 19.948", "Si 6.285 4.447 19.947", "Si 3.931 1.111 21.878", "Si 10.218 5.557 21.878", "Si 6.282 7.781 21.878", "Si 9.425 3.336 21.878", "Si 3.924 7.781 21.872", "Si 7.068 3.335 21.872", "Si 6.287 1.111 21.872", "Si 3.145 5.556 21.871", "Si -0.001 0.000 23.800", "Si 6.286 4.444 23.800", "Si 7.075 6.664 23.797", "Si 0.789 2.219 23.797", "Si 7.069 0.002 23.800", "Si 3.926 4.448 23.799", "Si 3.139 2.228 23.797", "Si 9.426 6.672 23.798", "Si 3.951 7.768 25.707", "Si 7.095 3.322 25.707", "Si 6.302 7.777 25.722", "Si 9.446 3.332 25.723", "Si 6.261 1.124 25.707", "Si 3.118 5.570 25.707", "Si 3.910 1.114 25.724", "Si 10.197 5.559 25.725", "Si 3.135 2.179 27.680", "Si 9.421 6.624 27.680", "Si 7.078 6.714 27.679", "Si 0.792 2.268 27.680", "Ge 7.046 -0.019 27.652", "Ge 3.903 4.426 27.652", "Ge 0.027 0.020 27.653", "Ge 6.314 4.465 27.653", "Si 3.910 1.106 29.634", "Si 10.197 5.550 29.634", "Si 6.304 7.786 29.634", "Si 9.448 3.340 29.634", "Ge 3.934 7.807 29.676", "Ge 7.077 3.361 29.676", "Ge 6.281 1.085 29.675", "Ge 3.138 5.530 29.675", "Si -0.010 -0.020 31.660", "Si 6.276 4.426 31.659", "Ge 7.048 6.665 31.608", "Ge 0.762 2.220 31.610", "Si 7.082 0.020 31.659", "Si 3.939 4.466 31.659", "Ge 3.168 2.227 31.609", "Ge 9.454 6.671 31.609", "Si 3.911 7.775 33.597", "Si 7.055 3.330 33.596", "Ge 6.280 7.756 33.635", "Ge 9.424 3.311 33.637", "Si 6.305 1.117 33.596", "Si 3.161 5.562 33.596", "Ge 3.936 1.135 33.636", "Ge 10.222 5.581 33.636", "Si 3.133 2.206 35.616", "Si 9.420 6.652 35.617", "Si 7.083 6.686 35.616", "Si 0.796 2.240 35.617", "Ge 7.048 0.000 35.573", "Ge 3.906 4.445 35.572", "Ge 0.024 0.000 35.573", "Ge 6.311 4.446 35.573", "Si 3.911 1.108 37.553", "Si 10.198 5.553 37.553", "Si 6.305 7.785 37.554", "Si 9.449 3.340 37.554", "Ge 3.936 7.802 37.600", "Ge 7.080 3.358 37.599", "Ge 6.280 1.089 37.600", "Ge 3.137 5.533 37.599", "Si -0.010 -0.015 39.578", "Si 6.277 4.431 39.577", "Ge 7.048 6.670 39.532", "Ge 0.762 2.225 39.533", "Si 7.083 0.016 39.578", "Si 3.940 4.462 39.578", "Ge 3.167 2.223 39.532", "Ge 9.453 6.668 39.531", "Si 3.911 7.776 41.514", "Si 7.054 3.331 41.514", "Ge 6.280 7.758 41.561", "Ge 9.423 3.313 41.561", "Si 6.305 1.116 41.515", "Si 3.162 5.562 41.514", "Ge 3.937 1.135 41.560", "Ge 10.223 5.581 41.559", "Si 3.133 2.208 43.538", "Si 9.419 6.652 43.538", "Si 7.083 6.684 43.539", "Si 0.796 2.239 43.538", "Ge 7.048 0.001 43.494", "Ge 3.905 4.447 43.493", "Ge 0.024 0.000 43.492", "Ge 6.310 4.445 43.492", "Si 3.909 1.107 45.475", "Si 10.197 5.552 45.475", "Si 6.306 7.783 45.476", "Si 9.450 3.338 45.477", "Ge 3.938 7.803 45.519", "Ge 7.081 3.358 45.519", "Ge 6.278 1.091 45.519", "Ge 3.135 5.535 45.519", "Si -0.011 -0.015 47.496", "Si 6.276 4.430 47.496", "Ge 7.049 6.669 47.456", "Ge 0.761 2.224 47.457", "Si 7.082 0.015 47.495", "Si 3.939 4.460 47.495", "Ge 3.167 2.221 47.456", "Ge 9.455 6.666 47.455", "Si 3.907 7.776 49.432", "Si 7.051 3.331 49.432", "Ge 6.276 7.758 49.482", "Ge 9.419 3.314 49.483", "Si 6.309 1.114 49.433", "Si 3.166 5.559 49.433", "Ge 3.941 1.134 49.483", "Ge 10.228 5.580 49.483", "Si 3.131 2.207 51.458", "Si 9.417 6.652 51.458", "Si 7.083 6.683 51.457", "Si 0.797 2.238 51.458", "Ge 7.046 0.003 51.416", "Ge 3.902 4.449 51.417", "Ge 0.027 -0.004 51.415", "Ge 6.313 4.441 51.415", "Si 3.885 1.119 53.412", "Si 10.172 5.564 53.412", "Si 6.331 7.771 53.412", "Si 9.474 3.326 53.412", "Ge 3.956 7.799 53.439", "Ge 7.099 3.354 53.439", "Ge 6.260 1.093 53.438", "Ge 3.116 5.539 53.439"], "doped": ["Si -0.011 0.014 0.701", "Si 6.276 4.459 0.701", "Si 7.070 6.671 0.684", "Si 0.783 2.226 0.684", "Si 7.069 -0.039 0.701", "Si 3.926 4.406 0.701", "Si 3.132 2.194 0.684", "Si 9.419 6.639 0.684", "Si 3.922 7.768 2.605", "Si 7.065 3.323 2.605", "Si 6.277 7.772 2.607", "Si 9.420 3.326 2.607", "Si 6.280 1.097 2.605", "Si 3.136 5.543 2.605", "Si 3.925 1.094 2.607", "Si 10.211 5.539 2.607", "Si 3.136 2.214 4.523", "Si 9.422 6.659 4.523", "Si 7.065 6.652 4.523", "Si 0.779 2.206 4.523", "Si 7.066 -0.010 4.529", "Si 3.922 4.435 4.529", "Si -0.008 -0.015 4.529", "Si 6.279 4.430 4.529", "Si 3.921 1.099 6.445", "Si 10.208 5.544 6.445", "Si 6.279 7.767 6.445", "Si 9.423 3.321 6.445", "Si 3.923 7.766 6.450", "Si 7.066 3.320 6.450", "Si 6.278 1.100 6.449", "Si 3.135 5.545 6.450", "Si -0.008 -0.012 8.370", "Si 6.279 4.434 8.370", "Si 7.065 6.655 8.368", "Si 0.779 2.210 8.368", "Si 7.065 -0.014 8.369", "Si 3.922 4.431 8.370", "Si 3.135 2.210 8.368", "Si 9.422 6.655 8.368", "Si 3.922 7.766 10.291", "Si 7.065 3.321 10.291", "Si 6.278 7.767 10.290", "Si 9.421 3.322 10.290", "Si 6.278 1.099 10.289", "Si 3.135 5.544 10.291", "Si 3.921 1.098 10.290", "Si 10.208 5.543 10.290", "Si 3.134 2.210 12.212", "Si 9.421 6.655 12.211", "Si 7.064 6.655 12.212", "Si 0.777 2.209 12.212", "Si 7.064 -0.014 12.209", "Si 3.921 4.432 12.213", "Si -0.009 -0.013 12.212", "Si 6.278 4.433 12.212", "Si 3.921 1.098 14.133", "Si 10.207 5.543 14.133", "Si 6.277 7.767 14.133", "Si 9.420 3.322 14.133", "Si 3.921 7.765 14.133", "Si 7.064 3.320 14.133", "Si 6.277 1.099 14.129", "Si 3.134 5.544 14.134", "Si -0.010 -0.013 16.054", "Si 6.277 4.433 16.054", "Si 7.064 6.654 16.055", "Si 0.776 2.209 16.055", "Si 7.063 -0.014 16.048", "Si 3.920 4.432 16.056", "Si 3.133 2.210 16.055", "Si 9.420 6.655 16.054", "Si 3.921 7.765 17.975", "Si 7.064 3.320 17.974", "Si 6.277 7.767 17.976", "Si 9.420 3.321 17.976", "Si 6.275 1.100 17.964", "Si 3.132 5.545 17.977", "Si 3.919 1.098 17.976", "Si 10.206 5.542 17.976", "Si 3.132 2.211 19.899", "Si 9.419 6.654 19.898", "Si 7.063 6.655 19.899", "Si 0.775 2.209 19.899", "Si 7.064 -0.016 19.877", "Si 3.920 4.431 19.897", "Si -0.011 -0.012 19.893", "Si 6.275 4.434 19.894", "Si 3.921 1.100 21.820", "Si 10.211 5.539 21.818", "Si 6.274 7.774 21.818", "Si 9.412 3.323 21.818", "Si 3.919 7.762 21.813", "Si 7.058 3.323 21.816", "Si 6.276 1.101 21.791", "Si 3.136 5.541 21.821", "Si -0.002 -0.015 23.736", "Si 6.275 4.443 23.736", "Si 7.069 6.658 23.732", "Si 0.774 2.204 23.732", "Si 7.075 -0.030 23.691", "Si 3.917 4.434 23.750", "Si 3.124 2.218 23.735", "Si 9.417 6.652 23.735", "Si 3.958 7.731 25.621", "Si 7.098 3.356 25.647", "Si 6.306 7.756 25.670", "Si 9.442 3.309 25.667", "Si 6.181 1.225 25.437", "Si 3.116 5.545 25.665", "Si 3.862 1.106 25.671", "Si 10.201 5.529 25.650", "Si 3.137 2.163 27.651", "Si 9.336 6.380 27.654", "Si 7.031 6.703 27.652", "Si 0.800 2.311 27.652", "Te 7.017 -0.018 27.621", "Ge 3.889 4.415 27.622", "Ge 0.283 0.003 27.630", "Ge 6.303 4.443 27.620", "Si 3.844 1.099 29.631", "Si 10.198 5.521 29.655", "Si 6.314 7.758 29.634", "Si 9.454 3.313 29.638", "Ge 3.943 7.769 29.714", "Ge 7.089 3.412 29.676", "Ge 6.185 1.200 29.922", "Ge 3.136 5.499 29.663", "Si -0.008 -0.035 31.682", "Si 6.266 4.422 31.675", "Ge 7.044 6.659 31.628", "Ge 0.745 2.206 31.629", "Si 7.093 -0.016 31.737", "Si 3.931 4.455 31.661", "Ge 3.153 2.217 31.626", "Ge 9.449 6.647 31.625", "Si 3.904 7.756 33.614", "Si 7.042 3.318 33.608", "Ge 6.273 7.748 33.657", "Ge 9.409 3.298 33.657", "Si 6.298 1.104 33.640", "Si 3.159 5.543 33.603", "Ge 3.930 1.125 33.653", "Ge 10.221 5.563 33.656", "Si 3.125 2.193 35.631", "Si 9.413 6.636 35.633", "Si 7.078 6.672 35.631", "Si 0.789 2.225 35.631", "Ge 7.040 -0.016 35.610", "Ge 3.898 4.431 35.585", "Ge 0.017 -0.014 35.589", "Ge 6.304 4.433 35.587", "Si 3.902 1.094 37.566", "Si 10.190 5.537 37.566", "Si 6.301 7.770 37.566", "Si 9.443 3.324 37.566", "Ge 3.933 7.788 37.613", "Ge 7.075 3.343 37.613", "Ge 6.269 1.078 37.628", "Ge 3.127 5.522 37.610", "Si -0.017 -0.030 39.589", "Si 6.269 4.416 39.587", "Ge 7.042 6.655 39.543", "Ge 0.754 2.209 39.544", "Si 7.077 0.002 39.597", "Si 3.933 4.449 39.586", "Ge 3.160 2.210 39.543", "Ge 9.448 6.655 39.544", "Si 3.904 7.761 41.522", "Si 7.046 3.317 41.522", "Ge 6.272 7.745 41.567", "Ge 9.414 3.299 41.568", "Si 6.299 1.103 41.527", "Si 3.156 5.548 41.520", "Ge 3.932 1.121 41.567", "Ge 10.218 5.565 41.568", "Si 3.126 2.193 43.542", "Si 9.413 6.638 43.543", "Si 7.077 6.671 43.542", "Si 0.790 2.226 43.543", "Ge 7.042 -0.014 43.501", "Ge 3.899 4.432 43.497", "Ge 0.017 -0.013 43.498", "Ge 6.304 4.433 43.497", "Si 3.903 1.094 45.477", "Si 10.189 5.539 45.478", "Si 6.300 7.771 45.477", "Si 9.443 3.325 45.477", "Ge 3.933 7.788 45.520", "Ge 7.076 3.343 45.520", "Ge 6.270 1.077 45.523", "Ge 3.127 5.522 45.519", "Si -0.017 -0.029 47.493", "Si 6.269 4.417 47.493", "Ge 7.042 6.655 47.455", "Ge 0.755 2.210 47.455", "Si 7.077 0.003 47.495", "Si 3.934 4.448 47.493", "Ge 3.161 2.210 47.455", "Ge 9.448 6.655 47.455", "Si 3.900 7.763 49.428", "Si 7.043 3.318 49.428", "Ge 6.268 7.746 49.477", "Ge 9.411 3.300 49.477", "Si 6.303 1.102 49.428", "Si 3.160 5.547 49.427", "Ge 3.935 1.119 49.477", "Ge 10.222 5.565 49.477", "Si 3.125 2.194 51.449", "Si 9.411 6.640 51.449", "Si 7.078 6.671 51.449", "Si 0.791 2.225 51.449", "Ge 7.039 -0.010 51.409", "Ge 3.896 4.435 51.408", "Ge 0.020 -0.015 51.408", "Ge 6.307 4.430 51.408", "Si 3.878 1.106 53.400", "Si 10.165 5.551 53.400", "Si 6.324 7.759 53.400", "Si 9.467 3.314 53.400", "Ge 3.950 7.785 53.427", "Ge 7.093 3.340 53.427", "Ge 6.252 1.080 53.427", "Ge 3.109 5.526 53.427"]}, "run_times": ["r²SCAN relaxation in our DFT code, 26 runs (224 atoms): 163 to 919 s each on 16 vCPUs (AMD EPYC).", "search of the dopant's sites with the learned potential PET-MAD (224 atoms): 469 s on 16 vCPUs (Intel Xeon).", "r²SCAN single point in our DFT code, 12 runs (2 to 224 atoms): 4 to 99 s each on 16 vCPUs (AMD EPYC).", "r²SCAN single point in our DFT code, 23 runs (224 to 448 atoms): 236 to 540 s each on 32 vCPUs (AMD EPYC).", "HSE06 single point in our DFT code, 10 runs (224 atoms): 135 to 224 s each on 32 vCPUs (AMD EPYC).", "HSE06 single point in our DFT code, 2 runs (2 to 8 atoms): 7 to 15 s each on 16 vCPUs (AMD EPYC).", "r²SCAN relaxation in our DFT code, 4 runs (448 atoms): 225 to 501 s each on 32 vCPUs (AMD EPYC).", "r²SCAN band edges of a bulk crystal in our DFT code, 4 runs (2 to 8 atoms): 4 to 18 s each on 16 vCPUs (AMD EPYC).", "HSE06 band edges of a bulk crystal in our DFT code, 2 runs (2 to 8 atoms): 6 to 24 s each on 16 vCPUs (AMD EPYC)."]}